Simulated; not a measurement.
{"formula": "Ti3Co5B2", "space_group": "P4/mbm", "property": "optical response and colour of a metal", "method": {"name": "r²SCAN", "program": "dft", "known_error": "In our tests on 21 metals, its reflectance near 633 nm missed the measured one by 4 percentage points in the median, but by 19 to 28 in copper, TiN and AuAl₂, and in an earlier test by 38 in VN."}, "notes": ["The spectrum is that of independent particles, without local fields or spin–orbit coupling. The free electrons' damping isn't calculated, but taken as 0.1 eV. The transitions between bands are smeared by 0.1 eV, and their lifetimes, which would smooth peaks and dips, are left out.", "The remaining notes are on the crystal's structure and ground state.", "r²SCAN puts the magnetic metals Cr, Fe and Co too low in energy beside many of their compounds, so one that has been made can seem unstable, most of all where that element is among its competing phases.", "r²SCAN can give a metal moments that are too large, or that the real one lacks, and can choose the wrong order."], "caution": "Some of these results are doubtful; see the notes after them.", "values": {"unscreened_plasma_energy_of_free_electrons_eV": null, "reflectance_percent": null, "colour_CIELAB": null}, "structure": {"cell": {"a": 8.576, "c": 2.943}, "sites": [["Ti", "2a", 0, 0, 0], ["Ti", "4g", 0.1749, 0.6749, 0], ["Co", "2c", 0, 0.5, 0.5], ["Co", "8j", 0.0692, 0.2201, 0.5], ["B", "4g", 0.3784, 0.8784, 0]], "relaxed_in": "r²SCAN", "starting_structure": "a measured one from the Crystallography Open Database"}, "ground_state": {"method": "r²SCAN", "program": "dft", "energy_above_hull_meV_per_atom": 15, "magnetic_order": "antiferromagnetic"}, "notes_on_the_results": {"notes": ["The DFT code lacked the memory to interpolate this spectrum, and summed it over its coarse mesh of k-points alone, so its values can be far off.", "The DFT code lacked the memory to interpolate between k-points, and summed over this coarse mesh's own, so these figures can be far off. They aren't given as values.", "The free electrons' plasma energy is 2.70 eV (0.7 across c and 4.6 along c). The plasmon is given for light polarised along c, where the crystal conducts best. That polarisation's ε₁ first rises through zero at 1.04 eV, but with an ε₂ of 10 that is too damped to count as a plasmon. The lowest zero that is sharp, or has little loss, is the plasmon at 16.23 eV.", "The transitions between bands give a mean ε₂ of 35 at 0.5 eV, 17 at 1 eV, 26 at 2 eV, 24 at 3 eV and 9.8 at 5 eV. Up to 8 eV, it has a local peak of 30 at 2.4 eV. For light polarised along c, their ε₂ is already over 1 at 0.3 eV, the lowest energy that is looked at, so no onset is given. A clear window, in which it stays under 1 just above the plasmon, is looked for only where the plasmon lies under 5 eV.", "At 633 nm (1.96 eV) the mean ε is 20 + 25i, which carries no surface plasmon at this wavelength, so that the quality −ε₁/ε₂ counts as 0, and a flat surface reflects 53%, as a mean over polarisations. By axis it reflects 54% across c and 52% along c, a contrast of 3 points by the unrounded values.", "It reflects 56% at 450 nm, 55% at 550 nm and 53% at 650 nm. In daylight that is a lightness L* of 79, with a* = −1 (red is positive and green negative) and b* = −1 (yellow is positive and blue negative), for a chroma of 2.", "An opaque piece absorbs 47% of sunlight (AM1.5G), and a free film 10 nm thick, with its ε averaged over directions, would pass 14% of daylight.", "A sphere of it in water, far smaller than the wavelength, has a cross-section for absorption, in μm² for each μm³, of 7.7 from 400 to 700 nm and 3.5 from 700 to 1350 nm, as means over photon energy. Between 0.5 and 5 eV its most prominent peak is at 1.01 eV, where it is 4.9 and ε is −1.5 + 11i for the polarisation that absorbs most. By 5 eV it has risen further, to 52. The sphere's plasmon needs ε₁ near −3.5 and a small ε₂.", "From 800 to 2500 nm the transitions between bands give a mean ε₂ of 18. Within that range their ε₂ is 35 at 0.5 eV, 18 at 0.75 eV, 17 at 1 eV, 15 at 1.25 eV and 18 at 1.5 eV.", "From 0.3 eV, the lowest energy that is looked at, to 0.79 eV the crystal is hyperbolic: ε₁ is negative for one polarisation and positive for another, and in both larger in size than ε₂. The loss matters least at 0.40 eV, where ε is 8.7 + 55i across c and −110 + 67i along c. Its upper end is set by the negative ε₁, and just beyond it ε is −16 + 16i along c.", "These are the figures of the magnetic order that is given, and can change much with that order. The plasma energy and colour can be far off if the moments are false. Its free electrons move almost only along one direction. Such a metal often opens a gap by a Peierls distortion, which needs a larger cell or less symmetry than the relaxation allows. Its magnetic order, with its orbitals, has less symmetry than the structure, and so adds to any difference between polarisations. Domains, or warmth, would average that part out.", "The order of its spins splits polarisations that the structure makes alike, so its contrast between polarisations and any hyperbolic range may owe something to that order, and aren't given as values.", "The remaining notes are on the crystal's structure and ground state.", "In its magnetic order, a distortion strains the crystal by up to 1.0% and shifts atoms by up to 0.02 Å, which is averaged out in the structure that is given."]}, "run_times": {"this_property": ["r²SCAN single point with independent-particle optics, with its SCF unconverged (40 atoms, 192 k-points, 302 empty bands, spin-polarised): 13 min on 16 vCPUs (AMD EPYC).", "r²SCAN single point with independent-particle optics (40 atoms, 192 k-points, 302 empty bands, spin-polarised): 13 min on 16 vCPUs (AMD EPYC).", "Together these used 7.0 vCPU-hours."]}}